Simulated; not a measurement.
{"formula": "TaMn8Ru3", "space_group": "P3m1", "property": "plasma frequency and Fermi velocity", "method": {"name": "r²SCAN", "program": "The DFT code and BoltzTraP2 26.3.1", "known_error": "In our tests on 28 metals, its plasma frequencies missed the measured ones by 13% in the median and were mostly too high, most of all in the magnets Fe and FeSn, at 1.7 and 2.6 times the measured."}, "notes": ["BoltzTraP2 interpolated the bands from 496 irreducible k-points. The sums over the Fermi surface are at 300 K, without spin–orbit coupling, averaged over magnetic domains. The plasma frequency is Drude's, unscreened. All electrons are taken to have one mean free path λ, which isn't calculated. Correlations that make electrons heavier are left out.", "These are the figures of the magnetic order that is given, and can change much with that order.", "The remaining notes are on the crystal's structure and ground state.", "A non-collinear magnetic order, of which none was calculated, may be lower.", "r²SCAN can give a metal moments that are too large, or that the real one lacks, and can choose the wrong order."], "caution": "The crystal's structure or ground state is in some doubt; see the notes after the results.", "structure": {"cell": {"a": 4.834, "c": 7.801}, "sites": [["Ta", "1a", 0, 0, 0], ["Mn", "1b", "1/3", "2/3", 0.0677], ["Mn", "1b", "1/3", "2/3", 0.5684], ["Mn", "3d", 0.1598, 0.8402, 0.3217], ["Mn", "3d", 0.5074, 0.4926, 0.813], ["Ru", "1a", 0, 0, 0.6459], ["Ru", "1c", "2/3", "1/3", 0.1354], ["Ru", "1c", "2/3", "1/3", 0.4975]], "relaxed_in": "r²SCAN", "starting_structure": "a calculated one from the Alexandria database"}, "values": {"plasma_frequency_eV": 1.37, "rms_fermi_velocity_1e5_m_per_s": 1.19, "resistivity_times_mean_free_path_1e-16_ohm_m2": 34.8, "lowest_plasma_frequency_eV": 0.85, "highest_plasma_frequency_eV": 1.56, "resistivity_times_mean_free_path_along_best_axis_1e-16_ohm_m2": 27.5, "resistivity_times_mean_free_path_along_worst_axis_1e-16_ohm_m2": 74.6}, "ground_state": {"method": "r²SCAN", "program": "dft", "energy_above_hull_meV_per_atom": 196, "magnetic_order": "antiferromagnetic"}, "notes_on_the_results": {"notes": ["The plasma frequency is 1.56 eV in the ab plane and 0.85 along c, with a root mean square of 1.37. On their own k-mesh, these sums have 0.67 states per eV and atom at the Fermi level.", "The resistivity times λ is 27.5 × 10⁻¹⁶ Ω m² in the ab plane and 74.6 along c, with a harmonic mean of 34.8.", "The remaining notes are on the crystal's structure and ground state.", "In its magnetic order, a distortion strains the crystal by up to 0.7% and shifts atoms by up to 0.08 Å, which is averaged out in the structure that is given."]}, "run_times": {"this_property": ["r²SCAN single point with band energies, 8 runs (24 atoms, 294 k-points, spin-polarised): from 97 s (bands at 72 k-points) to 4.3 min (bands at 248 k-points) on 16 vCPUs (AMD EPYC), summing to 27 min.", "BoltzTraP2, band interpolation and Boltzmann transport, 3 runs (24 atoms, 24 bands): from 5 s (72 irreducible k-points) to 6 s (189 irreducible k-points) on 4 vCPUs (AMD EPYC), summing to 16 s.", "Together these used 7.1 vCPU-hours."]}}